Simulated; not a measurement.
{"formula": "NiPd14Zn", "space_group": "Amm2", "property": "Bader charges", "method": {"name": "r²SCAN, with Bader's analysis of the density", "program": "our DFT code", "known_error": "In our tests on over 100 crystals, our DFT code's and VASP's mean charges of an element differed by 0.01 e in the median, and by about 0.3 e at most, in perchlorates, where our DFT code's match a calculation with all the electrons."}, "notes": ["Sites are numbered by element in the order of the structure's list, and are given only where an element's atoms differ by 0.05 e or more.", "A Bader charge is not an oxidation state: in a salt it's usually smaller, and in an alloy it also counts how the atoms share the space.", "Our own script averages the atoms' charges, and gives any maximum of the density on a bond between two like atoms of a non-metal or metalloid to those atoms.", "Electrons between the atoms, as in an electride, count as an atom's unless the density has a maximum there.", "The remaining notes are on the crystal's structure and ground state.", "r²SCAN can give a metal moments that are too large, or that the real one lacks, and can choose the wrong order."], "values": {"mean_charges_e": {"Ni": 0.39, "Pd": -0.07, "Zn": 0.57}, "charges_of_unlike_sites_e": {"Pd1": -0.01, "Pd2": -0.02, "Pd3": -0.04, "Pd4": -0.05, "Pd5": -0.15, "Pd6": -0.02, "Pd7": -0.1}, "mean_basin_volumes_Å3": {"Ni": 11.4, "Pd": 15.2, "Zn": 11.1}}, "structure": {"cell": {"a": 8.978, "b": 5.525, "c": 9.463}, "sites": [["Ni", "2a", 0, 0, 0], ["Pd", "2b", 0.5, 0, 0.1498], ["Pd", "2b", 0.5, 0, 0.65], ["Pd", "4c", 0.2484, 0, 0.8198], ["Pd", "4c", 0.2486, 0, 0.3197], ["Pd", "4d", 0, 0.2492, 0.7464], ["Pd", "4e", 0.5, 0.2501, 0.9012], ["Pd", "8f", 0.2386, 0.2495, 0.0668], ["Zn", "2a", 0, 0, 0.4911]], "relaxed_in": "r²SCAN", "starting_structure": "a calculated one from the Alexandria database"}, "ground_state": {"method": "r²SCAN", "program": "our DFT code", "energy_above_hull_meV_per_atom": 30, "magnetic_order": "ferromagnetic"}, "run_times": {"this_property": ["Our DFT code, r²SCAN single point with Bader charges (16 atoms, 1,008 k-points, spin-polarised): 3.7 min on 16 vCPUs (Intel Xeon)."]}}